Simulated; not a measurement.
{"material": "amorphous Si₉₂B₈ oxide", "nominal_atomic_percent": {"B": 2.7, "O": 66.22, "Si": 31.08}, "how_its_cells_were_made": "The learned potential PET-MAD-S 1.6 cooled 6 melts of about 100 atoms (starting temperature 4400 to 4500 K) at 120 K/ps, with its pressure corrected to DFT's, to 45% of their starting temperature, and then to 300 K in a few ps. VASP, in r²SCAN+rVV10 without spin, then relaxed each glass's atoms and volume at 0 K. Springs kept the hot anions from pairing. So fast a quench leaves more disorder than a real glass has, and the composition may really crystallise or unmix.", "cells": 5, "density": {"method": "The volume that VASP's r²SCAN+rVV10 gave after the learned potential's quench.", "known_error": "It was 4% from the measured density (root mean square) in 45 oxide glasses and dense films.", "caution": "Some of these results are doubtful; see the notes after them.", "g_per_cm3": 2.16, "notes_on_the_results": {"caution": ["In cells 1 and 4, 11 to 12% of the volume lies over 2.2 Å from any atom, where another cell of this glass has 3%. Such holes can put the density, the conductivity and the dielectric constants far under a dense film's."]}}, "thermal_conductivity": {"method": "Calculated by the harmonic theory of Allen and Feldman, in r²SCAN+rVV10 without spin, by our plane-wave PAW DFT code. That relaxed each cell's atoms again at its volume, to 0.003 eV/Å, and found its force constants by perturbation theory, at 500 eV and Γ. They were interpolated to 4×4×4 wavevectors, with the long-ranged forces of the Born charges. A mode's diffusivity sums its couplings to the others by the heat flux, and we gave that sum's delta function a Gaussian's standard deviation of 1.5 to 1.6 meV, which is four spacings of the lower half of the modes. The modes have Bose–Einstein statistics, and the structure is frozen at every temperature. Anharmonicity, the long free paths of sound waves, any electrons' heat and a film's interfaces are left out.", "known_error": "It usually reads low, and it failed its check on films. For about 55 bulk oxide glasses at room temperature, it gave a median 0.8 of the measured value, and 0.65 to 1.1 for eight in ten. About a quarter of those were measured as diffusivities, which we multiplied by our own heat capacities. For 19 oxide and nitride films the median was 0.8 too, but that range was 0.5 to 1.6, and it predicted the changes between one laboratory's films no better than assuming none. In–Zn and In–Ga–Zn oxides read 0.45 to 0.75, and no oxide of Hf or Zr could be checked. Other temperatures are nearly unchecked, and the cold values can be much lower still, as Si₃N₄'s was at 100 K.", "numerical_tests": "In tests on three to fourteen oxide cells each, other k-points, a higher cutoff or HSE06 moved the value at 300 K by under 2%. Twice the atoms moved Al₂O₃'s by 2%, and SiO₂'s by −1 ± 8%. VASP's force constants, with our own sum, agreed within 3% in two cells.", "at_300_k_w_per_m_k": 0.928, "its_standard_error_over_the_cells": 0.05, "by_cell_at_300_k_w_per_m_k": {"1": 0.747, "2": 0.95, "3": 0.971, "4": 0.91, "5": 1.06}, "thermal_diffusivity_at_300_k_mm2_per_s": 0.579, "by_temperature_w_per_m_k": {"100 K": 0.465, "150 K": 0.644, "200 K": 0.769, "250 K": 0.859, "300 K": 0.928, "400 K": 1.02, "500 K": 1.08, "600 K": 1.12}}, "minimum_thermal_conductivity": {"method": "Cahill and Pohl's formula, for comparison, with the speeds of sound from Voigt's averages of VASP's r²SCAN+rVV10 elastic constants. For those a learned potential proposed how the ions follow a strain.", "known_error": "For about 75 oxides and nitrides, the value at 300 K was a median 1.0 times the measured one, and 0.7 to 1.6 for eight in ten. Such cells' Young's moduli average about a fifth under the measured ones, so the speeds are probably a tenth low.", "longitudinal_and_transverse_speeds_km_per_s": [5.87, 3.42], "at_300_k_w_per_m_k": 1.0, "at_high_temperature_w_per_m_k": 1.2}, "thermodynamics": {"method": "Our harmonic sums over the same r²SCAN+rVV10 modes of our DFT code, at constant volume.", "known_error": "They weren't checked against measurements. They leave out anharmonicity, expansion, the glass transition and the configurational entropy.", "heat_capacity_j_per_g_k": {"100 K": 0.262, "150 K": 0.412, "200 K": 0.539, "250 K": 0.647, "300 K": 0.739, "400 K": 0.883, "500 K": 0.982, "600 K": 1.05}, "vibrational_entropy_at_300_k_j_per_k_and_mole_of_atoms": 13.8, "zero_point_energy_mev_per_atom": 107.0}, "vibrations": {"method": "Our sums over the same harmonic r²SCAN+rVV10 modes and Allen–Feldman diffusivities of our DFT code, with the cells pooled. A participation ratio is 1 where all atoms share a mode's energy equally.", "known_error": "They weren't checked against measurements. In four cells of various glasses, VASP's wavenumbers agreed within about 5 cm⁻¹ (root mean square). So small a cell describes the lowest band poorly, and overstates a localised mode's participation ratio.", "columns": ["per cent of the modes", "their mean diffusivity in mm²/s", "per cent of the conductivity at 300 K", "their mean participation ratio at Γ", "per cent of the infrared intensity at Γ, by the Born charges of every cell"], "by_wavenumber_per_cm": {"0 to 100": [6.2, 1.025, 18.5, 0.5, 0.0], "100 to 200": [10.9, 0.879, 27.2, 0.51, 0.1], "200 to 300": [11.2, 0.683, 20.2, 0.49, 0.5], "300 to 400": [13.0, 0.504, 15.5, 0.5, 3.2], "400 to 500": [11.9, 0.325, 8.0, 0.45, 10.1], "500 to 600": [4.9, 0.307, 2.6, 0.42, 2.7], "600 to 700": [5.1, 0.384, 2.7, 0.34, 2.1], "700 to 800": [6.2, 0.347, 2.4, 0.3, 2.9], "800 to 900": [7.2, 0.178, 1.2, 0.24, 5.6], "900 to 1000": [3.3, 0.047, 0.1, 0.09, 7.7], "1000 to 1100": [8.4, 0.151, 0.6, 0.18, 43.1], "1100 to 1200": [7.4, 0.259, 0.7, 0.24, 12.3], "1200 to 1300": [2.7, 0.193, 0.2, 0.13, 3.1], "1300 to 1400": [1.0, 0.173, 0.0, 0.05, 4.2], "1400 to 1500": [0.7, 0.08, 0.0, 0.03, 2.4]}}, "dielectric_response": {"method": "Perturbation theory in r²SCAN+rVV10 by our DFT code, on a shifted 2×2×2 mesh, with the ions' part from the harmonic modes at Γ. One soft mode can dominate that part in a cell, so these are medians over every cell.", "known_error": "These weren't themselves checked against measurements. In 356 oxide cells both constants were a median 2% above those of a method in VASP, whose static constant erred by about 25% against measured oxides. That one was 1.6 to 1.8 times too high for five of nine films with much La or Zr, and only 0.4 to 0.6 of the four highest measured constants, those of Nb₂O₅, SrTa₂O₆, LaLuO₃ and a bismuth borate.", "electronic_dielectric_constant": 2.08, "static_dielectric_constant": 3.61, "mean_born_charges_e": {"B": 2.2, "O": -1.6, "Si": 3.22}}, "notes_on_the_results": {"remarks": ["One melt gave no relaxation. The relaxation stalled."]}, "run_times": ["r²SCAN+rVV10 relaxation, perturbation theory with a field and Allen–Feldman sums in our DFT code, 5 runs (98 to 101 atoms): 395 to 829 s each on 16 vCPUs (AMD EPYC)."]}